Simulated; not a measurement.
{"formula": "SrBe2AsP", "space_group": "I4mm", "property": "electric field gradients and quadrupole couplings", "method": {"name": "r²SCAN", "program": "dft", "known_error": "In our tests on 74 crystals, 83 quadrupole couplings of various elements lay typically 10% from the measured ones, and within 25% four times in five, though small ones can be far off."}, "notes": ["The gradients are for atoms at rest. Vzz is the tensor's principal value of largest size. A coupling is the size of eQVzz/h, for the isotope's tabulated quadrupole moment Q (Stone, IAEA, INDC(NDS)-0833, 2021)."], "values": {"sites": {"Sr": {"Vzz_1e21_V_per_m2": -1.38, "asymmetry": 0.0, "isotope": "87Sr", "quadrupole_coupling_size_MHz": 10.2, "highest_NQR_line_MHz": 1.69}, "Be": {"Vzz_1e21_V_per_m2": -0.024, "asymmetry": 0.22, "isotope": "9Be", "quadrupole_coupling_size_MHz": 0.03, "highest_NQR_line_MHz": 0.015}, "As": {"Vzz_1e21_V_per_m2": 0.71, "asymmetry": 0.0, "Vzz_axis": "along c", "isotope": "75As", "quadrupole_coupling_size_MHz": 5.31, "highest_NQR_line_MHz": 2.65}, "P": {"Vzz_1e21_V_per_m2": -1.28, "asymmetry": 0.0}}}, "structure": {"cell": {"a": 3.732, "c": 12.677}, "sites": [["Sr", "2a", 0, 0, 0], ["Be", "4b", 0, 0.5, 0.2431], ["As", "2a", 0, 0, 0.3499], ["P", "2a", 0, 0, 0.6447]], "relaxed_in": "r²SCAN", "starting_structure": "a calculated one from the Open Quantum Materials Database"}, "ground_state": {"method": "r²SCAN", "program": "dft", "energy_above_hull_meV_per_atom": 4, "magnetic_order": "none"}, "notes_on_the_results": {"notes": ["By Löwdin's projections, As's p orbital along the axis of Vzz holds 1.29 electrons, and the two across it 1.24 each on average. These counts move charge from anions to cations, so they compare only between sites with like neighbours, and to about 0.03 electron. In our tests an imbalance of under 0.2 electron followed the gradient poorly.", "The remaining notes are on the crystal's structure and ground state.", "At its size, the gap in r²SCAN is typically 20 to 40% too narrow, by our tests, and can be under half the real one."]}, "run_times": {"this_property": ["r²SCAN single point with electric field gradients (5 atoms, 400 k-points): 7 s on 4 vCPUs (Intel Xeon).", "r²SCAN single point (5 atoms, 400 k-points): 13 s on 4 vCPUs (Intel Xeon).", "Together these used 80 vCPU-seconds."]}}